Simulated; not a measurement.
{"title": "Ga(CH₃)₃(g) → Ga(CH₃)₂* + CH₃*, at two bonded surface atoms (bare Ga and bare N) on GaN(11-20)", "sort": "dissociative adsorption", "process": "epitaxy on GaN from the vapour, or its doping, pretreatment or contamination", "equation": "Ga(CH₃)₃(g) → Ga(CH₃)₂* + CH₃*", "surface": "GaN(11-20): the unreconstructed a-plane. It is clean. The site is two bonded surface atoms (Ga and N), which are bare. In the equation, * marks a group on the surface.", "molecules": ["trimethylgallium"], "series": [{"series": "dissociative adsorption, as the face changes (reaction: Ga(CH₃)₃(g) → Ga(CH₃)₂* + CH₃*; crystal: GaN; cover of the other sites: none)", "what_changes": "the face", "here": "(11-20), at two bonded surface atoms (bare Ga and bare N)"}, {"series": "dissociative adsorption, as the reaction changes (crystal: GaN; face: (11-20); cover of the other sites: none; at two bonded surface atoms (bare Ga and bare N))", "what_changes": "the reaction", "here": "Ga(CH₃)₃(g) → Ga(CH₃)₂* + CH₃*"}, {"series": "dissociative adsorption, as the crystal changes (reaction: Ga(CH₃)₃(g) → Ga(CH₃)₂* + CH₃*; face: (11-20); cover of the other sites: none; site: two bonded surface atoms)", "what_changes": "the crystal", "here": "GaN, at two bonded surface atoms (bare Ga and bare N)"}], "method": {"slab": "The slab has 5 atomic layers, and was built at the bulk's r²SCAN+rVV10 lattice constants. Its lowest layer is held, as is the underside's ending of H. The top's reconstruction and cover were chosen, and weren't tested against others. For this record DFT relaxed all but the 32 held atoms of the slab's 96 (Ga₄₀N₄₀H₁₆), in a periodic cell of 11.01 by 10.35 Å at 90° (1.14 nm²) that is 25 Å high.", "dft": "Plane-wave PAW DFT in our DFT code, with a cutoff of 510 eV (around which the plane waves fade out), a 2×2 mesh of k-points shifted from Γ by 0.5 and 0.5 of a step, Gaussian smearing of 0.02 eV and a dipole correction. Each gas is one molecule in a box, at the same cutoff. Structures were converged on r²SCAN+rVV10's own forces, to 0.03 eV/Å unless a doubt says otherwise, by our optimiser, in which a learned potential only chooses the next point. Each energy is then a single point with a search for lower electronic states, magnetic ones included. The values in HSE06-D3(BJ), rev-vdW-DF2, RPBE and ωB97M-V are such single points on r²SCAN+rVV10's structures, and not those methods' own minima or saddles. RPBE has no dispersion term, so can put a state that dispersion binds, as it does a large adsorbed molecule, far too high.", "search": "Paths were searched with the potential PET-MAD (PET-MAD-S 1.6, learned from r²SCAN without spin), with D3(BJ) added. From 2 choices of reacting atoms it relaxed 104 poses with the bonds half made, tried to climb from 13 of them to saddles, and drove the bonds from 10 other starts, and found 6 paths, repeats included. The choices were of these sorts: Ga(CH₃)₂ goes to the Ga atom and CH₃ to the N atom; Ga(CH₃)₂ goes to the N atom and CH₃ to the Ga atom. One of the lowest paths was then tried in DFT. A lower path, or another reaction altogether, may exist. Any barrier between the gas and the path's start wasn't searched for in DFT.", "zero_point_terms": "They are harmonic, from the vibrations of 19 atoms at and around the reacting bonds, with all the others held. Each is for r²SCAN+rVV10's own states, and needn't suit a method whose value is between others."}, "known_errors": ["This sort of step missed our check against measurements. Against 3 measured activation energies of hydrides' and HCl's sticking on Si(001) and Ge(001), with zero-point terms added and the lowest of our mechanisms for each, r²SCAN+rVV10 was off by 0.33 eV on average (98% of their mean size), and too low in each. On the same structures the error was 0.26 eV (77%) in HSE06-D3(BJ), 0.21 eV (62%) in rev-vdW-DF2, 0.19 eV (57%) in RPBE. An apparent activation energy of sticking is only a rough measure of the saddle's energy from the gas.", "In 94 random steps of this kind, a second search with two to four times the tries found a path more than 0.1 eV lower, or one with no barrier, in 6, where barriers averaged 1.0 eV. Six slower ones hadn't ended, and neither search can find a mechanism that wasn't among its routes.", "On our structures, mostly of non-metals, VASP's single points repeated 133 of r²SCAN+rVV10's barriers to 0.008 eV on average (1% of their mean size), and 159 reaction energies to 0.012 eV (1%). A finer k-mesh moved such values by under 0.01 eV on average (under 1%), and by 0.17 eV at most.", "Energies are electronic ones, extrapolated to no smearing, with no zero-point, thermal or entropy terms and no spin–orbit coupling. They hold for this slab and coverage, and the slab's size wasn't varied for this case."], "doubts": ["Some of these results are doubtful; see the notes after them."], "reacting_bonds": {"site_and_mechanism": "Ga(CH₃)₂ goes to the N atom and CH₃ to the Ga atom", "bonds_to_form": ["Ga97–N7", "C98–Ga10"], "bonds_to_break": ["Ga97–C98"]}, "outcome": "No barrier was found along this path. DFT followed it downhill to the reacted state. It starts 0.43 eV below the reactants apart, with the gas's nearest atom 3.1 Å from one of the surface's.", "values": [{"quantity": "barrier from the path's start to its end", "definition": "No saddle was found, in r²SCAN+rVV10. The other methods didn't test that.", "eV": {"r²SCAN+rVV10": 0.0}}, {"quantity": "reaction energy", "definition": "The energy of the path's end less that of the reactants apart. It's negative where the step releases energy. The product is the minimum in which this path ends, and may not be the lowest.", "eV": {"r²SCAN+rVV10": -2.1, "HSE06-D3(BJ)": -2.22, "rev-vdW-DF2": -1.8, "RPBE": -0.66, "ωB97M-V": -2.16}, "agreement": "The slab's 4 methods with dispersion agree on the sign, and span 0.42 eV, or 20% of r²SCAN+rVV10's value. RPBE, without dispersion, has the same sign as r²SCAN+rVV10.", "zero_point_term_to_add_eV": {"r²SCAN+rVV10": 0.06}}], "states": {"about": "All of these are r²SCAN+rVV10's, unless a key names another method. An atom's number is its place in the cell, and a bonded neighbour is any atom within about 1.3 times the sum of the covalent radii, which at a saddle can be a mere contact. Energies count from the surface before the step, with any arriving gas far away. A slab's gap and edges are those of the whole thin slab at its k-points, surface states and underside included, so they aren't the material's own. Those points omit Γ, so they can overstate even the slab's gap, and serve only to compare states. Where a molecule has no bound empty level, its LUMO is a state of its box. The dipole is the whole cell's, and is positive where its positive end is on top.", "in_order": [{"state": "the surface before the step", "is": "a minimum", "bonded_neighbours_Å": {"N7": "Ga5 1.83, Ga10 1.85, Ga25 1.92", "Ga10": "N12 1.83, N7 1.85, N24 1.92"}, "bader_charges_e": {"N7": -1.58, "Ga10": 1.57}, "gap_eV": {"r²SCAN+rVV10": 3.13, "HSE06-D3(BJ)": 3.98}, "band_edges_from_the_vacuum_eV": {"r²SCAN+rVV10": {"highest_filled": -6.19, "lowest_empty": -3.05}, "HSE06-D3(BJ)": {"highest_filled": -6.61, "lowest_empty": -2.63}}, "dipole_e_Å": 0.05}, {"state": "the arriving gas", "is": "a molecule of GaC₃H₉", "lengths_Å": {"Ga97–C98": 1.96}, "bonded_neighbours_Å": {"Ga97": "C102 1.96, C98 1.96, C106 1.96", "C98": "H100 1.09, H101 1.09, H99 1.09, Ga97 1.96"}, "bader_charges_e": {"Ga97": 1.31, "C98": -0.41}, "homo_lumo_gap_eV": {"r²SCAN+rVV10": 5.45, "HSE06-D3(BJ)": 6.18}}, {"state": "the path's start", "is": "no minimum, but the point from which DFT's free relaxation began, as the potential's search placed it", "energy_eV": -0.43, "lengths_Å": {"Ga97–N7": 3.57, "C98–Ga10": 3.65, "Ga97–C98": 1.97}}, {"state": "the path's end", "is": "a minimum", "energy_eV": -2.1, "lengths_Å": {"Ga97–N7": 1.91, "C98–Ga10": 1.97, "Ga97–C98": 3.16}, "bonded_neighbours_Å": {"N7": "Ga5 1.88, Ga97 1.91, Ga25 1.94, Ga10 2.08", "Ga10": "N12 1.89, N24 1.99, N7 2.08, C98 1.97", "Ga97": "N7 1.91, C106 1.95, C102 1.95", "C98": "H100 1.09, H101 1.09, H99 1.10, Ga10 1.97"}, "bader_charges_e": {"N7": -1.65, "Ga10": 1.56, "Ga97": 1.39, "C98": -0.43, "sum over the atoms from the gas": 0.16}, "gap_eV": {"r²SCAN+rVV10": 2.67, "HSE06-D3(BJ)": 3.54}, "dipole_e_Å": 0.34}]}, "structures": {"about": "Positions in Å of the reacting groups and the atoms that hold them, with the vacuum along +z. The slab is periodic in its plane, so two bonded atoms may be printed a cell apart. The minima and saddles are r²SCAN+rVV10's.", "the path's start": "Ga5 4.77 2.74 13.47; N7 4.58 4.55 13.70; Ga10 6.25 5.32 13.47; N12 6.44 7.14 13.66; N24 7.33 4.56 12.08; Ga25 3.66 5.20 12.13; Ga97 5.01 4.89 17.22; C98 6.89 5.45 17.06; H99 7.01 6.42 16.58; H100 7.25 5.54 18.09; H101 7.53 4.72 16.57; C102 4.62 3.00 17.59; H103 4.59 2.88 18.68; H104 3.65 2.68 17.21; H105 5.40 2.33 17.22; C106 3.60 6.25 17.37; H107 2.77 5.91 18.00; H108 3.98 7.19 17.76; H109 3.18 6.45 16.38", "the path's end": "Ga5 4.78 2.69 13.40; N7 4.57 4.53 13.66; Ga10 6.51 5.26 13.80; N12 6.42 7.13 13.62; N24 7.31 4.56 12.11; Ga25 3.67 5.22 12.08; Ga97 3.98 4.83 15.45; C98 7.14 4.63 15.56; H99 6.57 5.11 16.37; H100 7.07 3.55 15.66; H101 8.18 4.94 15.68; C102 3.71 3.15 16.40; H103 3.49 3.29 17.46; H104 2.87 2.61 15.94; H105 4.60 2.52 16.32; C106 3.68 6.69 15.96; H107 3.22 6.76 16.95; H108 4.63 7.22 16.00; H109 2.99 7.18 15.26"}, "notes_on_the_results": {"doubts": ["Off the path, the search met a minimum at -2.19 eV in r²SCAN+rVV10, in which bonds have already changed (Ga5–C106 formed, and Ga97–C106 parted). So there may be an easier way, and no value counts from it."]}, "run_times": ["relaxations with the learned potential PET-MAD and D3(BJ) (96 atoms): 20 s on 8 vCPUs (Intel Xeon).", "search for the step's paths with the learned potential PET-MAD and D3(BJ) (109 atoms): 1,960 s on 16 vCPUs (AMD EPYC).", "r²SCAN+rVV10 relaxation in our DFT code, with the learned potential PET-MAD choosing the steps, 3 runs (96 to 109 atoms): 49 to 235 s each on 16 vCPUs (AMD EPYC, Intel Xeon).", "r²SCAN+rVV10 single point in our DFT code, with a search for lower electronic states, 5 runs (96 to 109 atoms): 83 to 115 s each on 16 vCPUs (AMD EPYC).", "r²SCAN+rVV10 relaxation of a molecule in our DFT code, with the learned potential PET-MAD choosing the steps (13 atoms): 19 s on 8 vCPUs (AMD EPYC).", "r²SCAN+rVV10 single point of a molecule in our DFT code, with a search for lower electronic states (13 atoms): 30 s on 8 vCPUs (AMD EPYC).", "r²SCAN+rVV10 search for saddles and their ends in our DFT code, with the learned potential PET-MAD choosing the steps (109 atoms): 349 s on 16 vCPUs (AMD EPYC).", "rev-vdW-DF2 single point of a molecule in our DFT code, with a search for lower electronic states (13 atoms): 15 s on 8 vCPUs (AMD EPYC).", "RPBE single point of a molecule in our DFT code, with a search for lower electronic states (13 atoms): 14 s on 8 vCPUs (AMD EPYC).", "HSE06-D3(BJ) single point of a molecule in our DFT code, with a search for lower electronic states (13 atoms): 25 s on 8 vCPUs (AMD EPYC).", "ωB97M-V single point of a molecule in our DFT code, with a search for lower electronic states (13 atoms): 55 s on 8 vCPUs (AMD EPYC).", "rev-vdW-DF2 single point in our DFT code, with a search for lower electronic states (96 atoms): 62 s on 16 vCPUs (AMD EPYC).", "RPBE single point in our DFT code, with a search for lower electronic states (96 atoms): 54 s on 16 vCPUs (AMD EPYC).", "HSE06-D3(BJ) single point in our DFT code, with a search for lower electronic states (96 atoms): 21 s on one H100.", "ωB97M-V single point in our DFT code, with a search for lower electronic states (96 atoms): 49 s on one H200.", "rev-vdW-DF2 single points on 2 structures in our DFT code, with a search for lower electronic states (109 atoms): 439 s on 16 vCPUs (Intel Xeon).", "RPBE single points on 2 structures in our DFT code, with a search for lower electronic states (109 atoms): 117 s on 16 vCPUs (AMD EPYC).", "HSE06-D3(BJ) single points on 2 structures in our DFT code, with a search for lower electronic states (109 atoms): 1,115 s on 16 vCPUs (AMD EPYC).", "ωB97M-V single points on 2 structures in our DFT code, with a search for lower electronic states (109 atoms): 4,031 s on 16 vCPUs (AMD EPYC).", "r²SCAN+rVV10 force constants by finite differences in our DFT code, 3 runs (96 to 109 atoms): 508 to 3,833 s each on 16 vCPUs (AMD EPYC, Intel Xeon).", "r²SCAN+rVV10 force constants by finite differences in our DFT code (13 atoms): 217 s on 8 vCPUs (AMD EPYC)."]}